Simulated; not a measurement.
{"formula": "CuMg2O3", "space_group": "C2/m", "property": "infrared spectrum", "method": {"name": "r²SCAN, from the harmonic vibrations at Γ and the Born charges, with those charges from Berry phases, and with the electronic permittivity in HSE06", "program": "dft", "known_error": "In our tests of r²SCAN on 200 measured infrared and Raman lines of 41 crystals, half of the frequencies were within 1.6% and nine in ten within 7%, soft ones worst, but no intensity was compared with a measurement; none of those tests was on a magnet."}, "notes": ["In our tests HSE06's electronic permittivity was 5% below the measured one in MnO, and 7 to 25% below PBEsol+U's in four oxides.", "By symmetry, the optical modes are 4Ag + 2Bg, seen in Raman spectra alone; and 3Au + 6Bu, seen in infrared spectra alone.", "Only a few kinds of bond are examined in naming a mode's motion, so it may also stretch others.", "The magnetic order has less symmetry than the atoms, and the modes are averaged over its domains, so any splitting that it causes is left out.", "The lines are at their harmonic, transverse frequencies. Stability away from Γ wasn't calculated. Intensities are areas, averaged over directions and for a mole of the formula as it's written. A relative one has the largest as 100, and is null where symmetry forbids the line. Brackets give the direction of the field that is absorbed. Only the main shares of the kinetic energy are given.", "The remaining notes are on the crystal's structure and ground state.", "r²SCAN can choose the wrong magnetic order, or give one to a crystal that really has none."], "caution": "Some of these results are doubtful; see the notes after them.", "values": {"infrared_active_lines": 9, "strongest_line_cm-1": 476, "its_intensity_km_per_mol": 1156, "total_intensity_km_per_mol": 3577, "highest_polar_longitudinal_frequency_cm-1": 728, "lines": [{"frequency_cm-1": 168, "symmetry": "Bu (⊥ b)", "relative_intensity": 1, "raman_active": false, "kinetic_energy": "Cu 57%, Mg 28%, O 15%"}, {"frequency_cm-1": 221, "symmetry": "Bu (⊥ b)", "relative_intensity": 54, "raman_active": false, "kinetic_energy": "O 76%, Mg 21%", "motion": "stretches Mg–O"}, {"frequency_cm-1": 261, "symmetry": "Ag", "relative_intensity": null, "raman_active": true, "kinetic_energy": "Mg 96%"}, {"frequency_cm-1": 261, "symmetry": "Au (∥ b)", "relative_intensity": 2, "raman_active": false, "kinetic_energy": "Cu 57%, Mg 30%"}, {"frequency_cm-1": 304, "symmetry": "Bu (⊥ b)", "relative_intensity": 19, "raman_active": false, "kinetic_energy": "Cu 34%, O 34%, Mg 32%"}, {"frequency_cm-1": 349, "symmetry": "Bu (⊥ b)", "relative_intensity": 20, "raman_active": false, "kinetic_energy": "O 51%, Mg 29%, Cu 20%"}, {"frequency_cm-1": 366, "symmetry": "Ag", "relative_intensity": null, "raman_active": true, "kinetic_energy": "O 89%"}, {"frequency_cm-1": 379, "symmetry": "Bg", "relative_intensity": null, "raman_active": true, "kinetic_energy": "Mg 87%"}, {"frequency_cm-1": 420, "symmetry": "Ag", "relative_intensity": null, "raman_active": true, "kinetic_energy": "Mg 93%"}, {"frequency_cm-1": 426, "symmetry": "Au (∥ b)", "relative_intensity": 97, "raman_active": false, "kinetic_energy": "O 72%, Mg 24%", "motion": "stretches Cu–O"}, {"frequency_cm-1": 476, "symmetry": "Bu (⊥ b)", "relative_intensity": 100, "raman_active": false, "kinetic_energy": "O 73%, Mg 19%", "motion": "stretches Mg–O and Cu–O"}, {"frequency_cm-1": 503, "symmetry": "Au (∥ b)", "relative_intensity": 8, "raman_active": false, "kinetic_energy": "O 84%, Mg 15%", "motion": "stretches Mg–O"}, {"frequency_cm-1": 518, "symmetry": "Ag", "relative_intensity": null, "raman_active": true, "kinetic_energy": "O 99%", "motion": "stretches Cu–O and Mg–O"}, {"frequency_cm-1": 542, "symmetry": "Bg", "relative_intensity": null, "raman_active": true, "kinetic_energy": "O 87%", "motion": "stretches Mg–O"}, {"frequency_cm-1": 553, "symmetry": "Bu (⊥ b)", "relative_intensity": 8, "raman_active": false, "kinetic_energy": "O 91%", "motion": "stretches Mg–O"}]}, "structure": {"cell": {"a": 9.27, "b": 4.115, "c": 3.043, "beta": 102.52}, "sites": [["Cu", "2a", 0, 0, 0], ["Mg", "4i", 0.3323, 0, 0.3323], ["O", "2b", 0, 0.5, 0], ["O", "4i", 0.1732, 0, 0.7184]], "relaxed_in": "r²SCAN", "starting_structure": "a calculated one from the Open Quantum Materials Database"}, "ground_state": {"method": "r²SCAN", "program": "dft", "energy_above_hull_meV_per_atom": 60, "magnetic_order": "antiferromagnetic"}, "notes_on_the_results": {"notes": ["The second strongest line, at 426 cm⁻¹, is 97% as strong as the strongest, so a small error could make them change places.", "The Born charges, as means over directions and each element's atoms, are 1.95 for Cu, 2.08 for Mg and −2.04 for O. A line's dipole needn't follow from the mean Born charges, since their principal values run from 1.54 to 2.33 for Cu and from −2.76 to −1.50 for O.", "The remaining notes are on the crystal's structure and ground state.", "The crystal's relaxation began in space group Immm with 6 atoms in the primitive cell, and didn't keep that symmetry.", "Against the structure on which the magnetic orders were first compared, the lowest one's relaxation strains the crystal by up to 7.3% and shifts atoms by up to 0.14 Å.", "Without a U, the gap in r²SCAN of a compound with moments on an open d shell can be several times too narrow."]}, "run_times": {"this_property": ["r²SCAN finite-difference Γ-point phonons with their ground state (24 atoms, 120 k-points, spin-polarised): 10 min on 16 vCPUs (AMD EPYC).", "r²SCAN single point with Berry-phase polarisation, 37 runs (24 atoms, 210 k-points, spin-polarised): 25 to 84 s each on 16 vCPUs (AMD EPYC), summing to 38 min.", "HSE06 single point (24 atoms, 36 k-points, spin-polarised): 43 s on 16 vCPUs (AMD EPYC).", "HSE06 DFPT permittivity and Born charges with their ground state (24 atoms, 36 k-points, further k-points of its own for the field's response, spin-polarised): 12 min on 32 vCPUs (AMD EPYC).", "Together these used 20 vCPU-hours."]}}